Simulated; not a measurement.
{"formula": "Y2S3", "space_group": "P2_1/m", "property": "relaxed structure and ground state", "method": {"name": "PBE", "program": "dft", "in_general": "The crystal is relaxed with density functional theory in a plane-wave PAW code, using PBE, a GGA functional, with spin. DFT starts from a learned potential's guess (PET-MAD or PET-OMat) where that lies near the starting structure, and from the starting structure too where the guess goes far. A few collinear magnetic orders are tried wherever a moment survives, and the relaxation keeps the starting symmetry unless such an order lowers it. All this is at 0 K, for perfectly ordered crystals, without zero-point energy, spin–orbit coupling, a Hubbard U or long-range dispersion forces."}, "structure": {"cell": {"a": 10.209, "b": 4.038, "c": 17.663, "beta": 98.61}, "sites": [["Y", "2e", 0.0132, 0.25, 0.1007], ["Y", "2e", 0.3111, 0.25, 0.4796], ["Y", "2e", 0.3121, 0.25, 0.7795], ["Y", "2e", 0.3761, 0.25, 0.0702], ["Y", "2e", 0.6702, 0.25, 0.7184], ["Y", "2e", 0.9512, 0.25, 0.3853], ["S", "2e", 0.1325, 0.25, 0.9686], ["S", "2e", 0.1817, 0.25, 0.3187], ["S", "2e", 0.2307, 0.25, 0.6271], ["S", "2e", 0.4482, 0.25, 0.9248], ["S", "2e", 0.4928, 0.25, 0.2317], ["S", "2e", 0.5489, 0.25, 0.5756], ["S", "2e", 0.7898, 0.25, 0.8689], ["S", "2e", 0.8623, 0.25, 0.2181], ["S", "2e", 0.8846, 0.25, 0.5328]], "relaxed_in": "PBE", "starting_structure": "a measured one from the Crystallography Open Database", "before_relaxation": {"space_group": "P2_1/m", "cell": {"a": 10.174, "b": 4.011, "c": 17.523, "beta": 98.6}, "sites": [["Y", "2e", 0.0132, 0.25, 0.102], ["Y", "2e", 0.3111, 0.25, 0.4797], ["Y", "2e", 0.3131, 0.25, 0.7798], ["Y", "2e", 0.375, 0.25, 0.0699], ["Y", "2e", 0.6711, 0.25, 0.719], ["Y", "2e", 0.9507, 0.25, 0.3847], ["S", "2e", 0.1337, 0.25, 0.9683], ["S", "2e", 0.1794, 0.25, 0.3155], ["S", "2e", 0.2326, 0.25, 0.6269], ["S", "2e", 0.4486, 0.25, 0.9243], ["S", "2e", 0.4923, 0.25, 0.232], ["S", "2e", 0.5495, 0.25, 0.5758], ["S", "2e", 0.7891, 0.25, 0.8698], ["S", "2e", 0.8629, 0.25, 0.2183], ["S", "2e", 0.8847, 0.25, 0.5333]]}}, "values": {"volume_Å3_per_atom": 24.0, "density_g_per_cm3": 3.79, "formation_energy_eV_per_atom": -2.113, "band_gap_eV": 1.5, "least_direct_gap_eV": 1.5, "magnetic_order": "none"}, "measured": ["Measured at 293 K: a = 10.174 Å, b = 4.011 Å, c = 17.523 Å and β = 98.60° (European Journal of Solid State and Inorganic Chemistry 29, 1015, 1992; COD 4030479). The relaxed volume is 1.8% larger. In the measured cell, the relaxed fractional coordinates put every atom within 0.06 Å of its measured place."], "notes_on_the_results": {"notes": ["Relaxed Y₂S₃: space group P2_1/m, 30 atoms in the primitive cell, 24.00 Å³ per atom, 3.79 g/cm³", "Neighbours: Y1 and Y3 have 6 S at 2.69 to 2.86 Å [YS₆ octahedron, angles 77 to 108°]. Y2, Y4 and Y6 have 7 S at 2.69 to 2.96 Å. Y5 has 6 S at 2.64 to 2.84 Å [YS₆ octahedron, angles 84 to 99°]. S1, S2 and S3 have 4 Y at 2.66 to 2.95 Å. S4 and S6 have 4 Y at 2.64 to 2.77 Å. S5 and S7 have 5 Y at 2.76 to 2.94 Å. S8 has 4 Y (2 at 2.70, 1 at 2.76 and 1 at 2.96 Å). S9 has 5 Y (1 at 2.79, 2 at 2.83 and 2 at 2.87 Å). The shortest Y–Y distance is 3.80 Å.", "Formation energy: −2.113 eV per atom, from hcp Y (space group P6_3/mmc) and orthorhombic S₈ (space group Fddd).", "Magnetism: no moments survive from a start with parallel spins.", "Band gap (PBE): 1.50 eV, direct, at Γ."]}, "run_times": {"this_calculation": ["PBE single point (30 atoms, 16 k-points, spin-polarised): 2.0 min on 4 vCPUs (Intel Xeon).", "PBE single point (30 atoms, 60 k-points): 9 s on 16 vCPUs (AMD EPYC).", "PBE relaxation (30 atoms, 16 k-points, 5 steps): 8 s on 16 vCPUs (AMD EPYC).", "PBE single point with band energies (30 atoms, 16 k-points, bands at 52 k-points): 13 s on 16 vCPUs (AMD EPYC).", "PBE single point with band energies (30 atoms, 16 k-points, bands at 5 k-points): 44 s on 4 vCPUs (Intel Xeon).", "Together these used 19 vCPU-minutes."]}}